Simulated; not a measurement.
{"formula": "Mg(VO)2(PO4)2", "space_group": "P2_1/c", "property": "orbital make-up of the electronic states", "method": {"name": "r²SCAN+U (U = 1 eV on V), with Löwdin's projections of the states", "program": "our DFT code", "known_error": "In our tests on eleven compounds of Cr to Ni, VASP's U, which acts on other orbitals than our DFT code's, gave the d states 1 to 9 points more of the valence edge, in one made the lowest empty state another band's, and moved the d states' centre up by up to 0.4 eV and the anion's p down by up to 0.6 in the five where those were compared, while another choice of orbitals often changes a share by 10 to 60% of itself."}, "notes": ["Our DFT code projects the states on free atoms' orbitals, made orthogonal by Löwdin's method, and our own script averages over energy, so counts and shares are approximate.", "A shell's centre is the mean energy of the middle 80% of its filled states, over all its element's atoms, and its marks are the means around their 10% and 90% points. Its count includes its share of the bonds, so a formally empty shell has one too.", "What a shell has below the lowest energy that is counted, as in the 2s bands of N, O and F, is left out, so its count can be short.", "Energies are from the valence-band top, and states are counted down to −12 eV. A shell may have gaps between its marks, so its centre is a mean and needn't be a level. Weight in a distant band can pull a mark far out, and the centre too.", "The U lowers the filled states of the shell that it acts on and raises the empty ones, so these figures depend on its size.", "The shares of the highest filled and the lowest empty state are means over any states that are degenerate with them. Those within 0.3 eV can differ, since a flatter band nearby can outweigh that state.", "The rest of the states lies in shells that aren't named, such as most elements' outer s, or in no orbital, as between the atoms. Most metals' empty p shells aren't projected on, so their neighbours' counts and shares take in part of that weight.", "The remaining notes are on the crystal's structure and ground state.", "r²SCAN+U can choose the wrong magnetic order, or give one to a crystal that really has none.", "A U can give moments to a compound with one d electron that really has none, as it does the metal SrVO₃, and VO₂, whose ions really pair."], "caution": "The crystal's structure or ground state is in some doubt; see the notes after the results.", "values": {"filled_shells": {"V 3d": {"electrons_per_atom": 3.0, "centre_eV": -3.46, "lower_mark_eV": -6.8, "upper_mark_eV": 0.0}, "P 3p": {"electrons_per_atom": 1.0, "centre_eV": -6.33, "lower_mark_eV": -7.4, "upper_mark_eV": -3.4}, "O 2p": {"electrons_per_atom": 5.0, "centre_eV": -4.0, "lower_mark_eV": -7.3, "upper_mark_eV": -1.8}}, "shares_within_0.3_eV_of_the_valence_band_top_percent": {"V 3d": 68, "O 2p": 28, "P 3p": 1, "the rest": 3}, "shares_within_0.3_eV_of_the_conduction_band_bottom_percent": {"V 3d": 75, "O 2p": 21, "P 3p": 1, "the rest": 4}, "shares_of_the_highest_filled_state_percent": {"V 3d": 65, "O 2p": 33, "the rest": 3}, "shares_of_the_lowest_empty_state_percent": {"V 3d": 76, "O 2p": 18, "P 3p": 1, "the rest": 4}}, "structure": {"cell": {"a": 6.326, "b": 7.325, "c": 7.367, "beta": 90.28}, "sites": [["Mg", "2a", 0, 0, 0], ["V", "4e", 0.2588, 0.2197, 0.6702], ["P", "4e", 0.2503, 0.6211, 0.8741], ["O", "4e", 0.0582, 0.7489, 0.382], ["O", "4e", 0.2208, 0.0051, 0.2073], ["O", "4e", 0.2318, 0.1621, 0.8857], ["O", "4e", 0.2621, 0.508, 0.0471], ["O", "4e", 0.4438, 0.744, 0.8542]], "relaxed_in": "r²SCAN+U (U = 1 eV on V)", "starting_structure": "a guess, made by putting other elements into another crystal's structure, and relaxing or resizing it with learned potentials"}, "ground_state": {"method": "r²SCAN+U", "program": "our DFT code", "energy_above_hull_meV_per_atom": 0, "magnetic_order": "antiferromagnetic"}, "notes_on_the_results": {"notes": ["The remaining notes are on the crystal's structure and ground state.", "The electrons with a U may settle in several states, and this is the lowest that a search found in this cell."]}, "run_times": {"this_property": ["Our DFT code, r²SCAN+U single point with density of states (30 atoms, 4×4×4 k-mesh, 576-point k-mesh for the density of states, spin-polarised): 5.3 min on 16 vCPUs (AMD EPYC)."]}}